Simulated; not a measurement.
{"formula": "Fr2CrF5", "space_group": "P4/mmm", "property": "refractive index and optical absorption", "method": {"name": "r²SCAN+U by independent particles, moved to HSE06's gap, without excitons, local fields, phonons or spin–orbit coupling", "program": "dft", "known_error": "We have no test on magnets, and in our tests on 54 other crystals with direct gaps over 1.2 eV, it missed the refractive index measured below the gap by 3% on average."}, "notes": ["In a magnet one shift for all transitions is crude, and those within an ion's own shell, which colour many such crystals, are missing.", "The onsets share the error of HSE06's gap. In our tests on 44 magnetic insulators of 3d metals, HSE06 missed the measured gap, mostly an edge of absorption, by 0.7 eV on average, and was usually too wide.", "The remaining notes are on the crystal's structure and ground state.", "Nearly all the compounds of Fr from which the hull is built are copies of like elements' compounds, so a missing competing phase is likelier than usual.", "In our tests on five chlorides and bromides, the gap in r²SCAN with a U was up to 1.5 eV too narrow. We have tested no fluoride, whose gap may be several eV too narrow.", "r²SCAN+U can choose the wrong magnetic order, or give one to a crystal that really has none."], "caution": "Some of these results are doubtful; see the notes after them.", "structure": {"cell": {"a": 6.78, "c": 3.983}, "sites": [["Fr", "2e", 0, 0.5, 0.5], ["Cr", "1a", 0, 0, 0], ["F", "1b", 0, 0, 0.5], ["F", "4j", 0.1984, 0.1984, 0]], "relaxed_in": "r²SCAN+U (U = 1 eV on Cr)", "starting_structure": "a guess, made by putting other elements into another crystal's structure, with its cell estimated from like compounds, by learned potentials and a fit to DFT's volumes"}, "values": {"refractive_index_at_long_wavelengths": 1.5, "electronic_permittivity": 2.25, "refractive_index_at_589_nm": 1.51, "refractive_index_at_589_nm_by_polarisation": {"across c": 1.51, "along c": 1.5}, "birefringence_at_long_wavelengths": 0.007, "birefringence_at_589_nm": 0.007, "abbe_number": 77, "onset_of_direct_absorption_at_1_per_μm_eV": 6.86, "onset_above_band_gap_eV": 1.98, "onset_of_direct_absorption_at_10_per_μm_eV": 6.91, "direct_absorption_at_589_nm_per_μm": 0, "efficiency_of_an_ideal_solar_cell_0.5_μm_thick_by_direct_absorption_percent": 0.0}, "ground_state": {"method": "r²SCAN+U", "program": "dft", "energy_above_hull_meV_per_atom": 0, "magnetic_order": "antiferromagnetic"}, "notes_on_the_results": {"notes": ["Every transition is moved up by 1.78 eV, which makes the least direct gap 4.96 eV, as in HSE06. The band gap in HSE06 is 4.88 eV, and without phonons nothing is absorbed between the two.", "The transition across r²SCAN+U's least direct gap is forbidden or nearly so: its Kane energy 2|p|²/m is under 0.01 eV. No transition at that point up to 3.0 eV higher has a mean Kane energy of 1 eV.", "Direct absorption that is under 1 per μm, but can still matter in a thick piece, begins at the least direct gap of 4.96 eV.", "Some polarisation reaches 1 per μm at 6.85 eV, but from 6.99 to 7.21 eV none does, and only at 7.22 eV do they all. By axis, it is first reached at 7.22 eV across c and 6.85 eV along c. In between, the strongest absorption falls back to 0.09 per μm, at 7.03 eV.", "Up to 12 eV, the mean ε₂, smoothed by 0.1 eV, has peaks of 2.0 at 9.6 eV, 1.1 at 10.3 eV and 1.6 at 10.9 eV.", "A weaker band lies below the main absorption, and the onset at 1 per μm may be either's."]}, "run_times": {"this_property": ["HSE06 single point with band energies (16 atoms, 3×3×3 k-mesh, bands at 1 k-point, spin-polarised): 23 s on 32 vCPUs (AMD EPYC).", "r²SCAN+U single point with independent-particle optics, 2 runs (16 atoms, 96 k-points, spin-polarised): 43 s (1 k-point for the optics, 41 empty bands) and 34 min (79 empty bands, k·p interpolation between the k-points) on 4 vCPUs.", "Together these used 2.5 vCPU-hours."]}}